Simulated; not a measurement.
{"formula": "IrSn", "space_group": "P6_3/mmc", "property": "Bader charges", "method": {"name": "r²SCAN, with Bader's analysis of the density", "program": "our DFT code", "known_error": "In our tests on over 100 crystals, our DFT code's and VASP's mean charges of an element differed by 0.01 e in the median, and by about 0.3 e at most, in perchlorates, where our DFT code's match a calculation with all the electrons."}, "notes": ["A Bader charge is not an oxidation state: in a salt it's usually smaller, and in an alloy it also counts how the atoms share the space.", "Our own script averages the atoms' charges, and gives any maximum of the density on a bond between two like atoms of a non-metal or metalloid to those atoms.", "Electrons between the atoms, as in an electride, count as an atom's unless the density has a maximum there.", "The values leave out spin–orbit coupling."], "structure": {"cell": {"a": 3.99, "c": 5.634}, "sites": [["Ir", "2a", 0, 0, 0], ["Sn", "2c", "1/3", "2/3", 0.25]], "relaxed_in": "r²SCAN", "starting_structure": "a calculated one from the Open Quantum Materials Database"}, "values": {"mean_charges_e": {"Ir": -0.92, "Sn": 0.92}, "mean_basin_volumes_Å3": {"Ir": 21.7, "Sn": 17.2}}, "ground_state": {"method": "r²SCAN", "program": "our DFT code", "energy_above_hull_meV_per_atom": 0, "magnetic_order": "none"}, "notes_on_the_results": {"notes": ["The remaining notes are on the crystal's structure and ground state.", "The crystal's relaxation began in space group Pnma with 8 atoms in the primitive cell, and ended within 0.03 Å of the higher symmetry of space group P6_3/mmc."]}, "run_times": {"this_property": ["Our DFT code, r²SCAN single point with Bader charges (4 atoms, 3,468 k-points): 12 s on 4 vCPUs (Intel Xeon)."]}}